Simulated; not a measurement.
{"formula": "Rb3CePu2Se6", "space_group": "C2/m", "property": "relaxed structure and formation energy", "method": {"name": "r²SCAN+rVV10", "program": "dft", "known_error": "On compounds of Pa to Cm in our tests, with or without rVV10, it missed over 50 measured formation enthalpies by 0.07 to 0.08 eV per atom and 147 volumes by 2.2% on average."}, "notes": ["A learned potential took the relaxation's first steps, and DFT finished it. No distortion of lower symmetry was looked for, except any that an order of spins or orbitals brings, so the crystal may be unstable against one.", "The values with spin–orbit coupling rest on a further run, with no atom moved and the spins started along c. All the others leave it out. With Pa to Cm we haven't tested the coupling's effect on the formation energy against measurement, and it can differ much between functionals and between programs.", "The hull is built from a list of measured and predicted phases of these elements, in the same method. Most of those were relaxed by a learned potential and then loosely by DFT, which in a few left the potential's cell as it was.", "In our tests the cohesive energies of Th to Cm missed by up to 1 eV per atom.", "The density takes Pu's mass number as 244.", "A label such as Rb1 counts that element's sites, in the structure's order.", "The formation energy is relative to bcc Rb, fcc Ce, distorted δ-Pu (not its usual form, antiferromagnetic in r²SCAN+rVV10, unlike the real metal) and trigonal Se.", "Our list of phases has no other structure of this formula, so none was compared.", "r²SCAN leaves the 4f electron of trivalent Ce at the Fermi level, which can make an insulator a metal. A partly filled 4f shell has several states in r²SCAN, and a calculation can end in one that is up to 0.1 eV per atom above the lowest.", "A partly filled 5f shell has several states in r²SCAN, and a calculation can end in one that is up to 0.1 eV per atom above the lowest, with another gap and another ranking of the magnetic orders.", "The moments on plutonium are the spins alone, without the orbital moment, which opposes the spin and is usually as large or larger. The real moments on plutonium, and their order, may be quite different, or they may vanish. With five 5f electrons plutonium's real moment is about 1 μB at most, and with six it is zero, so a larger spin here doesn't mean a larger real moment.", "Plutonium has no stable isotope, so this crystal is radioactive.", "r²SCAN+rVV10 can choose the wrong magnetic order, or give one to a crystal that really has none.", "The moment on Ce is the spin alone, without the orbital moment, which opposes the spin and is usually larger."], "caution": "Some of these results are doubtful; see the notes after them.", "structure": {"cell": {"a": 7.496, "b": 13.104, "c": 8.249, "beta": 107.81}, "sites": [["Rb", "2a", 0, 0, 0], ["Rb", "4g", 0, 0.3342, 0], ["Ce", "2d", 0, 0.5, 0.5], ["Pu", "4h", 0, 0.1668, 0.5], ["Se", "4i", 0.2286, 0, 0.7003], ["Se", "8j", 0.2354, 0.3316, 0.7006]], "relaxed_in": "r²SCAN+rVV10", "before_relaxation": {"source": "a calculated one from the Alexandria database", "space_group": "C2/m", "cell": {"a": 7.53, "b": 13.043, "c": 8.355, "beta": 107.49}, "sites": [["Rb", "2a", 0, 0, 0], ["Rb", "4g", 0, 0.3334, 0], ["Ce", "2d", 0, 0.5, 0.5], ["Pu", "4h", 0, 0.1667, 0.5], ["Se", "4i", 0.2304, 0, 0.6957], ["Se", "8j", 0.2327, 0.3326, 0.6958]]}}, "values": {"formation_energy_eV_per_atom": -1.888, "energy_above_hull_meV_per_atom": 0, "cohesive_energy_eV_per_atom": 4.43, "band_gap_eV": 0.32, "gap_is_direct": true, "least_direct_gap_eV": 0.32, "density_g_per_cm3": 5.85, "volume_Å3_per_atom": 32.14, "magnetic_order": "ferromagnetic", "kind_of_order_is_decided_in_this_method": false, "net_moment_μB_per_formula_unit": 11.0, "formation_energy_with_spin_orbit_eV_per_atom": -1.874, "band_gap_with_spin_orbit_eV": 0.4, "dimensions_of_bonding": 3, "is_polar": false, "nearest_neighbours_Å": {"Pu–Se": 2.95, "Ce–Se": 2.99, "Rb–Se": 3.41}, "neighbours": {"Rb1": "6 Se (2 at 3.41 and 4 at 3.45 Å) [RbSe₆ octahedron, angles 78 to 102°]", "Rb2": "6 Se (2 at 3.43 and 4 at 3.45 Å) [RbSe₆ octahedron, angles 78 to 102°]", "Ce": "6 Se at 2.99 Å [CeSe₆ octahedron, angles 85 to 95°]", "Pu": "6 Se at 2.95 Å [PuSe₆ octahedron, angles 84 to 95°]", "Se1": "2 Pu at 2.95 Å, 1 Ce at 2.99 Å and 3 Rb (1 at 3.41 and 2 at 3.45 Å)", "Se2": "2 Pu at 2.95 Å, 1 Ce at 2.99 Å and 3 Rb (1 at 3.43 and 2 at 3.45 Å)"}, "lowest_mixture_of_other_formulas": [{"formula": "RbPuSe2", "space_group": "R-3m", "share_of_atoms": 0.667, "formation_energy_eV_per_atom": -1.82, "structure_is_by_analogy": true}, {"formula": "RbCeSe2", "space_group": "R-3m", "share_of_atoms": 0.333, "formation_energy_eV_per_atom": -2.017, "structure_is_from": "the Materials Project"}], "energy_above_that_mixture_meV_per_atom": -2}, "notes_on_the_results": {"notes": ["Through its 6 Se, Ce shares edges with 6 Pu. Through its 6 Se, Pu shares edges with 3 Ce and 3 Pu. That count leaves out Rb.", "The magnetic order is undecided, since the lowest states are too close to rank with confidence.", "The band gap is direct, at the zone-boundary point k = (0, 0, 0.5). Both edges of the gap belong to the majority spin. The valence bands are as high at Γ, to within 0.01 eV. r²SCAN puts the filled 5f levels of plutonium too high and the empty ones too low, so the real gap may be much wider than r²SCAN's. Here k is in the reciprocal axes of the conventional cell.", "Spin–orbit coupling changes the gap by at most a third, and on average narrows the direct gaps by under a third of the least one, so the bands are taken not to be inverted by it."]}, "run_times": {"relaxation_and_ground_state": ["The learned potential PET-OMat, first guess at the structure, which DFT may not use (12 atoms): 6 s on 4 vCPUs (AMD EPYC).", "r²SCAN+rVV10 single point (12 atoms, 3×3×3 k-mesh, spin-polarised): 15 min on 4 vCPUs (Intel Xeon).", "r²SCAN+rVV10 single point, 20 runs (spin-polarised): from 1.7 min (12 atoms, 60 k-points, light settings) to 28 min (24 atoms, 50 k-points) on 16 vCPUs (Intel Xeon), summing to 1.8 h.", "r²SCAN+rVV10 single point, 2 runs (spin-polarised): 10 min (24 atoms, 60 k-points) and 36 min (48 atoms, 16 k-points, light settings) on 32 vCPUs (Intel Xeon).", "r²SCAN+rVV10 relaxation, with its SCF unconverged, 2 runs (spin-polarised): 6.1 min (12 atoms, 48 k-points, 3 steps) and 14 min (24 atoms, 60 k-points) on 16 vCPUs (Intel Xeon).", "r²SCAN+rVV10 relaxation, 3 runs (spin-polarised): from 4.5 min (12 atoms, 120 k-points, 2 steps) to 17 min (12 atoms, 48 k-points, 6 steps) on 16 vCPUs (Intel Xeon), summing to 29 min.", "r²SCAN+rVV10 relaxation (24 atoms, 60 k-points, spin-polarised, 3 steps): 20 min on 32 vCPUs (Intel Xeon).", "r²SCAN+rVV10 single point, with its SCF unconverged (48 atoms, 16 k-points, spin-polarised, light settings): 13 min on 16 vCPUs (Intel Xeon).", "r²SCAN+rVV10 single point with band energies, 4 runs (12 atoms, spin-polarised): from 3.2 min (120 k-points, bands at 10 k-points) to 10 min (120 k-points, bands at 118 k-points) on 16 vCPUs (Intel Xeon), summing to 26 min.", "r²SCAN+rVV10+SOC single point with band energies, 2 runs (12 atoms, 40 k-points): 10 min (bands at 15 k-points) and 18 min (with a search for the band edges over many further k-points) on 16 vCPUs (Intel Xeon).", "Together these used 95 vCPU-hours."]}}